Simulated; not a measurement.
{"formula": "FeHP2O7", "space_group": "P2_1/c", "property": "refractive index and optical absorption", "method": {"name": "r²SCAN+U by independent particles, moved to HSE06's gap, without excitons, local fields, phonons or spin–orbit coupling", "program": "dft", "known_error": "We have no test on magnets, and in our tests on 54 other crystals with direct gaps over 1.2 eV, it missed the refractive index measured below the gap by 3% on average."}, "notes": ["In a magnet one shift for all transitions is crude, and those within an ion's own shell, which colour many such crystals, are missing.", "The onsets share the error of HSE06's gap. In our tests on 44 magnetic insulators of 3d metals, HSE06 missed the measured gap, mostly an edge of absorption, by 0.7 eV on average, and was usually too wide.", "The remaining notes are on the crystal's structure and ground state.", "In our tests on oxides, the gap in r²SCAN with a U missed measured ones by 0.5 eV on average, and was about as often too wide as too narrow.", "r²SCAN+U can choose the wrong magnetic order, or give one to a crystal that really has none."], "values": {"refractive_index_at_long_wavelengths": 1.7, "electronic_permittivity": 2.88, "refractive_index_at_589_nm": 1.73, "refractive_index_at_589_nm_by_polarisation": {"along b": 1.72, "at 42° from a": 1.72, "at 17° from c": 1.75}, "birefringence_at_long_wavelengths": 0.019, "birefringence_at_589_nm": 0.025, "abbe_number": 27, "onset_of_direct_absorption_at_1_per_μm_eV": 4.05, "onset_above_band_gap_eV": 0.08, "onset_of_direct_absorption_at_10_per_μm_eV": 4.24, "direct_absorption_at_589_nm_per_μm": 0, "efficiency_of_an_ideal_solar_cell_0.5_μm_thick_by_direct_absorption_percent": 0.0}, "structure": {"cell": {"a": 4.884, "b": 12.829, "c": 8.774, "beta": 114.86}, "sites": [["Fe", "4e", 0.09, 0.1248, 0.4934], ["H", "4e", 0.4391, 0.1744, 0.0996], ["P", "4e", 0.2202, 0.6718, 0.7495], ["P", "4e", 0.4045, 0.0415, 0.2482], ["O", "4e", 0.0279, 0.1469, 0.6974], ["O", "4e", 0.1395, 0.7471, 0.1131], ["O", "4e", 0.1807, 0.0927, 0.2998], ["O", "4e", 0.2861, 0.5226, 0.1029], ["O", "4e", 0.2849, 0.5687, 0.6663], ["O", "4e", 0.4355, 0.0968, 0.1007], ["O", "4e", 0.4813, 0.1992, 0.6023]], "relaxed_in": "r²SCAN+U (U = 2.5 eV on Fe)", "starting_structure": "a calculated one from the Materials Project"}, "ground_state": {"method": "r²SCAN+U", "program": "dft", "energy_above_hull_meV_per_atom": 0, "magnetic_order": "antiferromagnetic"}, "notes_on_the_results": {"notes": ["Every transition is moved up by 1.16 eV, which makes the least direct gap 4.03 eV, as in HSE06. The band gap in HSE06 is 3.97 eV, and without phonons nothing is absorbed between the two.", "The transition across r²SCAN+U's least direct gap, at Γ, is weak: its Kane energy 2|p|²/m is 0.05 eV, as a mean over polarisations. That is summed over the 2 transitions within about 0.03 eV of the lowest. No transition at that point up to 3.0 eV higher has a mean Kane energy of 1 eV.", "The polarisations' onsets lie close together: their spread, from where one reaches 1 per μm to where all do, is 0.05 eV.", "Up to 11 eV, the mean ε₂, smoothed, has peaks of 1.7 at 4.8 eV, 1.2 at 5.9 eV and 0.99 at 7.0 eV."]}, "run_times": {"this_property": ["HSE06 single point with band energies (44 atoms, 20 k-points, bands at 8 k-points, spin-polarised): 4.6 min on 16 vCPUs (AMD EPYC).", "r²SCAN+U single point with independent-particle optics, 2 runs (44 atoms, 105 k-points, spin-polarised): 3.9 min (1 k-point for the optics, 84 empty bands) and 56 min (135 empty bands) on 16 vCPUs (AMD EPYC).", "Together these used 17 vCPU-hours."]}}